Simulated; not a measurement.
{"formula": "Y4Pd12Zn", "space_group": "Im-3m", "property": "electric field gradients and quadrupole couplings", "method": {"name": "r²SCAN", "program": "our DFT code", "known_error": "In our tests on 74 crystals, 83 quadrupole couplings of various elements lay typically 10% from the measured ones, and within 25% four times in five, though small ones can be far off."}, "notes": ["The gradients are for atoms at rest. Vzz is the tensor's principal value of largest size. A coupling is the size of eQVzz/h, for the isotope's tabulated quadrupole moment Q (Stone, IAEA, INDC(NDS)-0833, 2021). A site's number counts its element's sites in the structure's order."], "caution": "Some of these results are doubtful; see the notes after them.", "structure": {"cell": {"a": 8.386}, "sites": [["Y", "8c", 0.25, 0.25, 0.25], ["Pd", "12d", 0.25, 0, 0.5], ["Pd", "12e", 0.2876, 0, 0], ["Zn", "2a", 0, 0, 0]], "relaxed_in": "r²SCAN", "starting_structure": "a calculated one from the Alexandria database"}, "values": {"sites": {"Y": {"Vzz_1e21_V_per_m2": 0.35, "asymmetry": 0.0}, "Pd1": {"Vzz_1e21_V_per_m2": -9.7, "asymmetry": 0.0, "Vzz_axis": "along ⟨100⟩", "isotope": "105Pd", "quadrupole_coupling_size_MHz": 155, "highest_NQR_line_MHz": 46.5}, "Pd2": {"Vzz_1e21_V_per_m2": -5.95, "asymmetry": 0.0, "Vzz_axis": "along ⟨100⟩ (towards a neighbouring Zn)", "isotope": "105Pd", "quadrupole_coupling_size_MHz": 95.0, "highest_NQR_line_MHz": 28.5}, "Zn": {"Vzz_1e21_V_per_m2": 0.0}}}, "ground_state": {"method": "r²SCAN", "program": "our DFT code", "energy_above_hull_meV_per_atom": 0, "magnetic_order": "none"}, "notes_on_the_results": {"notes": ["By Löwdin's projections, Pd1's d orbitals hold 9.38 electrons, and dxy + dx²−y² − (dxz + dyz)/2 − dz² is +0.01, with z along the axis of Vzz; Pd2's d orbitals hold 9.43 electrons, and dxy + dx²−y² − (dxz + dyz)/2 − dz² is −0.01, with z along the axis of Vzz. These counts move charge from anions to cations, so they compare only between sites with like neighbours, and to about 0.03 electron. A positive imbalance makes Vzz more positive, but uneven p orbitals, which aren't counted, often outweigh it.", "The gradient at Pd1 and Pd2 is what is left of large parts that cancel. In our repeats of gradients over 0.3 × 10²¹ V/m² that passed our other checks, our DFT code's and VASP's sizes differed by over a quarter at 3 of 36 sites of Pd and 12 of 55 of Pt.", "At Y, a coarser mesh of k-points may change the gradient by up to a quarter, or by 0.04 × 10²¹ V/m² where it is small."]}, "run_times": {"this_property": ["Our DFT code, r²SCAN single point with electric field gradients (17 atoms, 9×9×9 k-mesh): 14 s on 16 vCPUs (AMD EPYC).", "Our DFT code, r²SCAN single point with electric field gradients (17 atoms, 7×7×7 k-mesh): 18 s on 4 vCPUs (AMD EPYC).", "Our DFT code, r²SCAN single point (17 atoms, 7×7×7 k-mesh): 29 s on 4 vCPUs (AMD EPYC).", "Together these used 6.9 vCPU-minutes."]}}